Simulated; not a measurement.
{"formula": "Rb2Zn2AsP", "space_group": "P-6m2", "property": "point defect", "of": {"defect": "As on Zn's site", "site": ["Zn", "1c", "1/3", "2/3", 0]}, "method": {"name": "HSE06 supercell at one k-point, with the atoms held where r²SCAN+rVV10 left them after a search in PBEsol, and corrected for its size", "program": "VASP 6.6.1, with our DFT code for the band gap and the permittivities, our DFT code for the step to the valence-band top, and pydefect 0.10.1 for the correction", "known_error": "This sort of defect wasn't checked systematically, but donors' levels deeper than 0.1 eV were 0.3 eV from measured ones on average, and anion vacancies' 0.5 eV. Any check of this hybrid's levels against measurement, here or in the notes, used r²SCAN's step from the supercell's highest filled level to the valence-band top. None was repeated with the hybrid's own step, which is used here. That step is calculated in our DFT code, and is taken to be the same in VASP."}, "notes": ["Charges from +3 to −1 were calculated, in a supercell of 54 atoms whose images lie 10.8 Å apart. There, at one mean-value k-point, away from Γ, VASP relaxed 17 defect structures with PBEsol, and then, with r²SCAN+rVV10, the best at each charge that the defect held. A relaxation stops, often at its first step in the second functional, once it is predicted to gain under 4 meV more in the first or 8 meV in the second, and that gain is counted. One that runs out of steps may have up to 50 meV left. The size correction (after Kumagai and Oba) uses a static permittivity of 6.7 to 13.0 by axis. Of two sites it is on the one that is lowest at a charge of +3, by 0.44 eV in PBEsol. Its other charges were started only there, and on another site its levels may differ.", "Only the nearest neighbours are listed, so longer bonds may be left out."], "caution": "Some of these results are doubtful; see the notes after them.", "structure": {"cell": {"a": 4.144, "c": 10.777}, "sites": [["Rb", "2g", 0, 0, 0.2472], ["Zn", "1c", "1/3", "2/3", 0], ["Zn", "1f", "2/3", "1/3", 0.5], ["As", "1d", "1/3", "2/3", 0.5], ["P", "1e", "2/3", "1/3", 0]], "relaxed_in": "r²SCAN+rVV10", "starting_structure": "a calculated one from the Open Quantum Materials Database"}, "values": {"host_band_gap_eV": 1.18, "stable_charges": [1, 0, -1], "further_charges_may_be_stable": true, "transition_levels": [{"charges": "+1/0", "above_valence_band_eV": null, "below_conduction_band_eV": null}, {"charges": "0/-1", "above_valence_band_eV": 0.96, "below_conduction_band_eV": 0.22}]}, "ground_state": {"method": "r²SCAN+rVV10", "program": "our DFT code", "energy_above_hull_meV_per_atom": 7, "magnetic_order": "none"}, "notes_on_the_results": {"notes": ["VASP then ran HSE06 on three of the defect's structures and on the perfect cell, with the atoms held. Those are the states that were stable in r²SCAN or might become so, and the hybrid hasn't tested any other charge. The valence-band top is the perfect cell's highest level, moved by HSE06's own step from its k-point to the true top, and the gap of 1.2 eV is HSE06's by our DFT code. The step from the perfect cell's highest filled level to the valence-band top is 0.30 eV, by two HSE06 runs in our DFT code on r²SCAN+rVV10's structures: the perfect supercell at its one k-point, and the crystal's own cell on a k-mesh. Having only one k-point shifts that level, usually downwards through the exact exchange, and counting the step from it cancels that error.", "As the Fermi level rises through the gap, the defect's charge seems to go from +1 to 0, then −1. (0/−1) lies 0.96 eV above the valence-band top and 0.22 eV below the conduction-band bottom.", "At a charge of +1, it has 3 P at 2.49 Å, where Zn had 3 P at 2.39 Å, and lies 0.5 Å off the site. At a charge of 0, with one unpaired electron and 77% of the atoms' spin on one As and three P, it has 3 P at 2.50 to 2.62 Å, where Zn had 3 P at 2.39 Å, and lies 0.3 Å off the site. At a charge of −1, it has 3 P at 2.54 to 2.71 Å, where Zn had 3 P at 2.39 Å.", "Not every starting structure settled in the search for a distortion that traps an electron at a charge of +1, so a lower state at a charge of 0 may have been missed.", "The study in r²SCAN has these doubts, which the hybrid hasn't tested. A separate search, for the crystal's doping limits, found this defect lower, with a formation energy at the valence-band top of 0.63 eV at a charge of +1, though perhaps on another site. So a stable charge or a level may be missing or wrong here.", "At some charges this defect may have a lower structure than the one that is described here, on this site or another. So the values that this is likeliest to change aren't given, and the others are for the structures that were found.", "The remaining notes are on the crystal's structure and ground state.", "At its size, the gap in r²SCAN+rVV10 is typically 20 to 40% too narrow, by our tests, and can be under half the real one."]}, "run_times": {"this_property": ["Our DFT code, r²SCAN single point, 2 runs (6 atoms): 12 s (324 k-points) and 13 s (108 k-points) on 4 vCPUs (Intel Xeon).", "Our DFT code, r²SCAN single point with band energies, 3 runs (6 atoms): from 11 s (192 k-points, bands at 3 k-points) to 33 s (192 k-points, bands at 87 k-points) on 4 vCPUs (Intel Xeon), summing to 56 s.", "Our DFT code, HSE06 single point with band energies (6 atoms, 147 k-points, bands at 1 k-point): 38 s on 16 vCPUs (Intel Xeon).", "Our DFT code, r²SCAN DFPT Γ-point phonons, permittivity and Born charges with their ground state (6 atoms, 192 k-points, 3,200-point k-mesh for the density and further k-points of its own for the field's response): 1.7 min on 16 vCPUs (Intel Xeon).", "pydefect, finite-size charge corrections, 25 runs: 2 to 3 s each on 4 vCPUs, summing to 59 s.", "Our DFT code, HSE06 single point of the perfect supercell for the step to the valence-band top (54 atoms, 1 k-point): 23 s on 16 vCPUs (Intel Xeon).", "Our DFT code, HSE06 single point with band edges for the step to the valence-band top (6 atoms, 147 k-points): 13 s on 16 vCPUs (Intel Xeon).", "Its runs, timed or not, include those on the perfect crystal, and the semilocal search for the defect's structures."]}}